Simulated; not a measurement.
{"film": "amorphous In–Ga–Zn oxide (In:Ga:Zn = 2:3:1)", "defect": "one added H", "method": "Plane-wave PAW DFT in VASP 6.6.1, with the potentials In_d, Ga_d_GW, Zn, O and H, at 450 eV, in a periodic amorphous cell of about 72 metal atoms, made self-consistent at the one k-point (¼, ¼, ¼). Each run begins with a rough one in PBEsol, which in a charged cell gives a BRMIX warning, as it starts from neutral atoms. Every run is a single point at a structure that r²SCAN relaxed in our DFT code, in a cell that a learned potential had quenched. A defect's structure is a minimum from a search about one site. It needn't be the lowest there, nor its charge the stable one. The cell has one defect for about 100 O, and a uniform background cancels any charge. Its O are matched to the perfect film's by the least movement, which also names any vacant site, and a distance from the defect is from the nearest of that site and its H. r²SCAN and LAK are meta-GGAs, and HSE06 is a screened hybrid. A shift is a core electron's binding energy, as XPS sees it, less its element's mean in the perfect cell. An initial-state shift has no hole, and is that of the depth of r²SCAN's 1s level, for the metals too. A shift with the hole comes from the cost in total energy of taking an electron from one atom's O 1s, In 3d, Ga 2p or Zn 2p shell and out of the cell, while the valence electrons relax, without spin, and the atoms and the other core electrons are held. That cost less the 1s level's depth is set against its mean over eight O, or two atoms of that metal, drawn at random from the perfect cell, and the difference is added to the initial-state shift. A defect's cell is aligned with the perfect one on the levels of the half of the atoms that lie furthest from the defect. The atoms described are any hydroxyl's O, the nearest metal to any H on metal and, where electrons are trapped, the nearby metal or pair of metals whose spheres gain most s electrons in r²SCAN. Beside an H, those must also match the metals that hold the electrons in our DFT code. If that leaves no O or no metal, the most changed one is added, which is that within 4 Å whose 1s level the defect moves most, up or down. In, Ga and Zn count as bonded to O within 2.65, 2.35 and 2.5 Å, and to H within 2.45, 2.2 and 2.25, and H to O within 1.3.", "film's_making": "The film is modelled by 8 cubic, periodic and stoichiometric cells of 174 atoms, with no surface and no hydrogen of their own. A learned potential cooled each from a melt, at 10 K/ps from 1,900 to 700 K, at no pressure. r²SCAN relaxed the cells to zero pressure, though a cube keeps a shear stress of about 1 GPa, and aged them: it put a vacancy (neutral, and +2) or a proton at each O, or a hydride beside each metal atom, relaxed, undid that and relaxed again, and kept any form that was over 0.04 eV lower with no O–O or metal–metal bond. A wider search can still find lower ones. A sputtered or ALD film isn't made so, and its structure may differ.", "known_errors": "An initial-state shift can have the wrong sign beside a defect: in our first 450 or so defects, r²SCAN's hole added 0.4 to 1.0 eV at a hydroxyl, and took 0.3 to 1.0 eV from a metal with trapped electrons, 0.2 ± 0.1 from a hydride's metal and 0.1 ± 0.2 from an O beside a vacancy. Beside a charged defect that was alone, with no free carriers, the shifts would be roughly 0.2 eV higher for each positive charge and lower for each negative one, which can be 100% of them, and that isn't added. The few drawn atoms leave the zero of the shifts with a hole unsure by about 0.04 eV, or 8% of a shift of 0.5 eV. In five defects' cells, a cutoff of 600 eV or four k-points moved r²SCAN's shifts by at most 0.01 eV, or 2% of their mean size. Between gases, such shifts were within about 5% of those of PySCF with all electrons, though each metal had only two or three gases. No larger cell was tried, and no second code has repeated a film.", "lab_check": "Against hydroxyls' measured O 1s shifts in eight crystalline hydroxides and oxyhydroxides, r²SCAN's were 14% (0.16 eV) off on average, mostly too small, which passes our bar of 25%. LAK's and HSE06's were 12% off. In amorphous InGaZnO₄, ZnGa₂O₄ and ZnAl₂O₄, seven separations of O 1s from a metal's line, less the same in that metal's own oxide, were 92% (0.23 eV) off in r²SCAN, which misses that bar, though the sources themselves scatter by 0.1 to 0.3 eV. The shifts of metal–metal bonds in GaSe and InSe had the right sign and were 33% too small, but are too few for a test. No shift at a vacancy or a hydride was checked.", "series": "XPS shifts: added H atoms in amorphous In–Ga–Zn oxide (In:Ga:Zn = 2:3:1)", "cell": {"name": "cell 6, site 147", "atoms_with_no_defect": "In24 Ga36 Zn12 O102", "side_Å": 13.13, "film's_density_g/cm³": 5.81}, "charge": "+1", "hydrogen_is": "a hydroxyl", "atoms_within_4_Å_of_the_defect_or_described_below,_by_their_numbers_in_this_cell,_xyz_in_Å": "H 174: 0.00 0.00 0.00; O 154: -0.86 -0.41 0.28; O 173: 1.33 0.98 -0.42; O 147: 1.37 -1.94 -0.85; Ga 32: -1.02 -1.12 2.09; O 130: 0.69 0.79 2.38; Ga 29: 2.35 -0.41 -1.02; In 14: -2.44 1.09 0.40; Zn 68: 0.50 1.73 -2.08; Ga 58: 1.64 1.89 1.16; O 169: -1.44 2.09 -1.23; Ga 56: -2.07 -1.85 -0.63; O 78: -1.43 -1.35 -2.49; O 84: 0.55 -2.43 2.05; O 156: 1.52 0.12 -2.92; O 112: -1.90 -2.52 1.17; O 79: -2.15 0.49 2.56; O 109: 3.04 -1.07 1.06; Ga 44: 2.00 -2.67 0.95; O 125: -3.43 -0.65 -0.35; O 132: -1.53 2.84 1.42; Ga 28: 0.22 -1.15 -3.42; Zn 61: 2.48 -0.10 2.74; Zn 71: -0.68 3.68 -0.06; O 89: 1.18 3.57 0.60; In 15: -0.63 2.15 3.25", "about_this_form": ["The film doesn't go back once this defect is undone, so its changes include a lasting rearrangement."], "atoms": [{"line": "O 1s of atom 154", "is": "a hydroxyl's O", "neighbours_(and_how_many_O_each_metal_has)": "Ga at 1.96 Å (5 O), Ga at 2.09 Å (5 O), In at 2.19 Å (6 O); H at 0.989 Å", "from_the_defect_Å": 0.99, "in_the_perfect_film": "Ga at 1.86 Å (5 O), Ga at 1.90 Å (4 O), In at 2.12 Å (6 O)", "moved_from_there_Å": 0.37, "initial-state_shift_in_r²SCAN_eV": 0.69, "of_which_the_change_from_the_perfect_film_eV": 1.25, "shift_with_the_hole_eV": {"r²SCAN": 1.25, "LAK": 1.34, "HSE06": 1.24}}, {"line": "Ga 2p of atom 56", "is": "the most changed metal within 4 Å", "neighbours": "O at 1.83, 1.87, 1.93, 2.03 and 2.09 Å; nearest metal Ga at 3.01 Å", "from_the_defect_Å": 2.85, "in_the_perfect_film": "O at 1.80, 1.84, 1.84 and 1.90 Å; nearest metal Ga at 2.71 Å", "moved_from_there_Å": 0.81, "initial-state_shift_in_r²SCAN_eV": -0.01, "of_which_the_change_from_the_perfect_film_eV": 0.32, "shift_with_the_hole_eV": {"r²SCAN": -0.02, "LAK": -0.01, "HSE06": 0.0}}], "other_atoms_within_4_Å": {"columns": "the atom (and its neighbours), its distance from the defect in Å, its initial-state shift in r²SCAN, and the change in that from the perfect film, in eV", "rows": ["O 173 (Ga2Zn) 1.70 0.15 0.38", "O 147 (InGa2) 2.52 -0.25 0.16", "Ga 32 (5 O) 2.58 -0.15 0.25", "O 130 (InGaZn) 2.60 -0.07 -0.03", "Ga 29 (5 O, was 4 O) 2.60 0.14 0.21", "In 14 (6 O) 2.71 -0.20 0.05", "Zn 68 (5 O) 2.75 0.12 0.30", "Ga 58 (4 O) 2.76 -0.11 0.11", "O 169 (InGaZn2) 2.82 0.02 -0.04", "O 78 (Ga3) 3.17 0.38 -0.17", "O 84 (InGa3) 3.23 -0.14 -0.03", "O 156 (InGa2Zn, was InGaZn) 3.30 0.62 0.43", "O 112 (InGa2) 3.37 -0.64 -0.03", "O 79 (In2Ga2) 3.38 0.08 0.22", "O 109 (InGa2Zn) 3.40 0.29 -0.34", "Ga 44 (5 O) 3.47 -0.23 -0.08", "O 125 (In2Ga) 3.50 -0.42 0.02", "O 132 (In2Zn2) 3.52 -0.27 0.09", "Ga 28 (4 O) 3.62 0.16 0.04", "Zn 61 (5 O) 3.70 0.17 -0.03", "Zn 71 (4 O) 3.74 0.13 -0.08", "O 89 (Ga2Zn) 3.81 0.12 0.08", "In 15 (5 O) 3.94 0.06 0.06"]}, "initial-state_shifts_in_r²SCAN_of_the_cell's_101_O_other_than_a_hydroxyl's": {"mean_change_from_the_perfect_film_of_the_13_within_4_Å_eV": 0.06, "greatest_eV": {"here": 1.08, "at_the_same_sites_in_the_perfect_film": 1.09}, "number_over_+0.8_eV": {"here": 1, "at_the_same_sites_in_the_perfect_film": 1}}, "rough_addition_to_the_shifts_beside_the_defect_if_it_were_alone,_with_no_background_or_free_carriers,_as_a_point_charge_in_the_film's_calculated_static_permittivity_eV": 0.2, "mean_seconds_for_one_hole_on_16_vCPUs,_with_the_last_two_starting_from_r²SCAN's_orbitals": {"the start in PBEsol": 256, "r²SCAN": 446, "LAK": 484, "HSE06": 2770}, "run_times": ["r²SCAN ground state, with core levels and field gradients, in VASP, 2 runs (174 to 175 atoms): 623 to 854 s each on 16 vCPUs (Intel Xeon).", "single points with a core hole in r²SCAN, then LAK, then HSE06, in VASP, 2 runs (175 atoms): 2,887 to 5,030 s each on 16 vCPUs (AMD EPYC, Intel Xeon).", "LAK ground state, with core levels and field gradients, in VASP (175 atoms): 936 s on 16 vCPUs (AMD EPYC).", "HSE06 ground state, with core levels and field gradients, in VASP (175 atoms): 3,455 s on 16 vCPUs (AMD EPYC)."]}